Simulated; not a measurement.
{"formula": "Ca2SnO4", "space_group": "Imma", "property": "point defect", "of": {"defect": "interstitial H"}, "method": {"name": "r²SCAN supercell at one k-point, searched from several starting structures in PBEsol, corrected for its size, and set against HSE06's band edges", "program": "VASP 6.6.1, with our DFT code for the band edges and the permittivity, and pydefect 0.10.1 for the correction", "known_error": "Hydrogen's levels were 0.07 eV from measured ones on average in eight semiconductors, though in wide gaps it came out deep where a shallow state is also seen; formation energies were 0.5 eV off for Schottky and Frenkel pairs, nearly all in halides, and a like calculation of neutral oxygen vacancies was 0.8 eV off."}, "notes": ["Charges from +1 to −1 were calculated, in a supercell of 70 atoms whose images lie 9.5 Å apart. There, at one mean-value k-point, away from Γ, VASP relaxed twelve defect structures with PBEsol, and then, with r²SCAN, the best at each charge that the defect held. A relaxation stops, often at its first step in the second functional, once it is predicted to gain under 4 meV more in the first or 8 meV in the second, and that gain is counted. One that runs out of steps may have up to 50 meV left. The size correction (after Kumagai and Oba) uses a static permittivity of 8.2 to 10.6 by axis.", "Only its likeliest places were calculated, so a lower one may have been missed. Only the nearest neighbours are listed, so longer bonds may be left out. HSE06 often makes so wide a gap too narrow, by a few tenths of an eV or, in the widest, by over 2 eV, so levels may lie further from one edge or both than is given, and one just inside the true gap may be missed. The edges' error also passes into the formation energies of charged states, and of those with a shallow or localised carrier.", "The remaining notes are on the crystal's structure and ground state.", "The gap in r²SCAN is typically 20 to 30% too narrow, by our tests."], "caution": "Some of these results are doubtful; see the notes after them.", "structure": {"cell": {"a": 6.474, "b": 6.645, "c": 9.523}, "sites": [["Ca", "4a", 0, 0, 0], ["Ca", "4e", 0, 0.25, 0.6114], ["Sn", "4c", 0.25, 0.25, 0.25], ["O", "8h", 0, 0.0373, 0.2486], ["O", "8i", 0.24, 0.25, 0.0364]], "relaxed_in": "r²SCAN", "starting_structure": "a guess, made by putting other elements into another crystal's structure, and relaxing or resizing it with learned potentials"}, "values": {"host_band_gap_eV": 3.74, "stable_charges": [1, -1], "further_charges_may_be_stable": true, "transition_levels": [{"charges": "+1/-1", "above_valence_band_eV": 3.4, "below_conduction_band_eV": 0.34}], "formation_energy_with_fermi_level_at_valence_band_top_eV": {"+1": -1.63, "-1": 5.17}, "formation_energy_with_fermi_level_in_mid_gap_eV": 0.24, "growth_for_these_energies": {"favours_the_defect": "most", "chemical_potentials_from_elements_at_0_K_eV": {"H": -0.71}, "in_equilibrium_with": ["H₂ gas at 1000 K and 1 bar"]}}, "ground_state": {"method": "r²SCAN", "program": "our DFT code", "energy_above_hull_meV_per_atom": 77, "magnetic_order": "none"}, "notes_on_the_results": {"notes": ["Aligned by the mean electrostatic potential, HSE06's valence-band top lies 0.78 eV below r²SCAN's, and its conduction-band bottom 0.26 eV above r²SCAN's, whose gap is 2.69 eV with the supercell's settings. These values leave out spin–orbit coupling, which hardly changes the ground state's gap. Unless it is said below, a deep level stays put while those edges move, so its depth changes by that edge's shift.", "The level (+1/−1) takes more than one electron at once, but there the charge 0 lies 0.03 eV higher with its electron self-trapped (and its self-interaction taken out), so near that a negative U isn't shown.", "At a charge of +1, it has 1 O at 0.98 Å. At a charge of −1, it has 4 Ca at 2.14 to 2.41 Å and 3 O at 2.31 to 2.48 Å.", "The following capture's numbers are only for information, and aren't settled, since one of its two states is never stable. At a charge of 0 the defect can capture a hole from the valence-band top, which frees 3.43 eV. The atoms then move, by 2.9 amu^½ Å in mass-weighted distance, and give 1.58 eV to phonons, so the emission peaks at 1.85 eV. Of that relaxation, 0.34 eV is the correction for the cell's size, mostly for the ions' polarisation beyond it. The motion and its forces are only those within the cell. By the forces that set off that motion, the phonons' mean energy is 51 meV, and so the Huang–Rhys factor is 31. That makes the band 0.67 eV wide at half its height in the cold, and 0.77 eV at 300 K. The two states' parabolas cross 0.54 eV up, which is the classical barrier to capture without light. Any error in HSE06's gap passes into these energies. This capture is at the level (+1/0), 3.43 eV above the valence-band top and 0.31 eV below the conduction-band bottom. That isn't among the levels above, since the state at a charge of 0 misses being stable by 0.03 eV where it comes nearest. In that state the electron traps itself. 38% of its orbital is on one Sn, with 45% in all on five O nearby. The Sn's 6 bonds to O, of 2.01 to 2.23 Å, lengthen by between 0.02 and 0.51 Å.", "With the Fermi level at the valence-band top, the formation energy is 1.80 eV at a charge of 0. By these runs that charge is never stable.", "H₂ is taken as no richer than at 1000 K and 1 bar, and all else is at 0 K. Steam and hydrogen's other gaseous compounds are counted only as solids at 0 K, so in a crystal that hydrogen reduces easily the true formation energy is higher. With the Fermi level less than 1.63 eV above the valence-band top its energy is below zero, so it would form until it had pushed the Fermi level back.", "The remaining notes are on the crystal's structure and ground state.", "The crystal lies 77 meV per atom above another structure of this formula, a measured one (COD 1529022) in space group Pbam."]}, "run_times": {"this_property": ["Our DFT code, r²SCAN single point (14 atoms, 48 k-points): 10 s on 4 vCPUs (AMD EPYC).", "Our DFT code, HSE06 single point with band energies (14 atoms, 48 k-points, bands at 2 k-points): 51 s on 16 vCPUs (AMD EPYC).", "Our DFT code, r²SCAN single point with band energies (14 atoms, 5×5×5 k-mesh, bands at 4 k-points): 15 s on 4 vCPUs (AMD EPYC).", "Our DFT code, r²SCAN DFPT Γ-point phonons, permittivity and Born charges with their ground state (14 atoms, 48 k-points, further k-points of its own for the field's response): 21 s on 16 vCPUs (AMD EPYC).", "pydefect, finite-size charge corrections, 15 runs: 2 to 3 s each on 4 vCPUs (AMD EPYC), summing to 32 s.", "Its runs, timed or not, include those on the perfect crystal, and any on an element, but not those behind its hull of competing phases."]}}